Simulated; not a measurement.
{"formula": "Ba4Sb2SiS11", "space_group": "Cmc2_1", "property": "spin–orbit splittings at the band edges", "method": {"name": "r²SCAN with spin–orbit coupling", "program": "dft", "known_error": "In our tests on 11 semiconductors with no atom heavier than tellurium, r²SCAN's split-off energies were typically 5% under the measured ones (in Carrier and Wei, arXiv:cond-mat/0403409), while its gaps are usually too narrow, and its spin splittings have had only one test against measurement (Sakano et al., arXiv:1205.3005)."}, "notes": ["The bands, and so the gap, were made self-consistent with spin–orbit coupling, with no atom moved.", "Coordinates of k are in the reciprocal axes of the conventional cell.", "The remaining notes are on the crystal's structure and ground state.", "The gap in r²SCAN+rVV10 is typically 20 to 30% too narrow, by our tests."], "structure": {"cell": {"a": 9.096, "b": 24.619, "c": 8.381}, "sites": [["Ba", "8b", 0.2462, 0.0391, 0], ["Ba", "8b", 0.2479, 0.2906, 0.2609], ["Sb", "4a", 0, 0.1481, 0.3294], ["Sb", "4a", 0, 0.3565, 0.8244], ["Si", "4a", 0, 0.4207, 0.1677], ["S", "4a", 0, 0.024, 0.2773], ["S", "4a", 0, 0.0522, 0.6583], ["S", "4a", 0, 0.112, 0.8347], ["S", "4a", 0, 0.2325, 0.4834], ["S", "4a", 0, 0.271, 0.9639], ["S", "4a", 0, 0.3761, 0.3814], ["S", "4a", 0, 0.4966, 0.7394], ["S", "8b", 0.1853, 0.4014, 0.0228], ["S", "8b", 0.213, 0.1641, 0.155]], "relaxed_in": "r²SCAN+rVV10", "starting_structure": "a guess, made by putting other elements into another crystal's structure, and relaxing or resizing it with learned potentials"}, "values": {"r²SCAN_gap_without_the_coupling_eV": 1.83, "r²SCAN_gap_with_the_coupling_eV": 1.81, "valence_top_at": "Γ", "conduction_bottom_at": "near k = (0.02, 0.98, 0.15)", "valence_spin_splitting_meV": 0, "valence_spin_splitting_coefficient_α_eV_Å": "under 0.05", "conduction_spin_splitting_meV": 4}, "ground_state": {"method": "r²SCAN+rVV10", "program": "dft", "energy_above_hull_meV_per_atom": 0, "magnetic_order": "none"}, "notes_on_the_results": {"notes": ["Without the coupling, neither edge is a threefold level that lies clear of the other bands, so no split-off energy is given.", "Spins at the valence edge: the band's two branches lie within 1 meV of each other. Near Γ they have no splitting that is linear in k, or one with a coefficient under 0.05 eV Å. The fit gives about 0.012, which is too small to be resolved here.", "Spins at the conduction edge: the band's two branches lie 4.5 meV apart. The edge lies 0.110 Å⁻¹ from the zone-boundary point k = (0, 1, 0), where time reversal makes them meet, and 27 meV lower than the band there. That is more than the splitting, so the edge has been moved by something else, and no linear coefficient describes it. Close to that point the band's branches part by 2αk, with α of 0.20 eV Å along [1 0 0], 0.09 along [0 1 0], and next to nothing at right angles to both, which doesn't count as the edge's."]}, "run_times": {"this_property": ["r²SCAN single point (36 atoms, 15 k-points): 33 s on 4 vCPUs (AMD EPYC).", "r²SCAN single point (36 atoms, 48 k-points): 22 s on 16 vCPUs (AMD EPYC).", "r²SCAN single point with band energies, 5 runs (36 atoms, 15 k-points): from 14 s (bands at 4 k-points) to 53 s (bands at 52 k-points) on 16 vCPUs (AMD EPYC), summing to 2.1 min.", "r²SCAN+SOC single point with band energies (36 atoms, 15 k-points, with a search for the band edges over many further k-points): 5.6 min on 16 vCPUs (AMD EPYC).", "Together these used 2.2 vCPU-hours."]}}